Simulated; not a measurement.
{"formula": "AgMg2AlS4", "space_group": "I-42m", "property": "barrier to an ion's migration", "of": {"ion": "Ag", "charge": 1, "mechanism": "interstitial", "path": "the easiest"}, "method": {"name": "r²SCAN in a supercell, on paths from nudged elastic bands in the learned potential PET-MAD", "program": "The DFT code, with UPET 0.3.1 and ASE 3.30 for the paths", "known_error": "For insulators' own interstitials we have compared only four barriers with measurements, and plain r²SCAN was 0.2 to 0.4 eV too low for F in three fluorites, and 0.06 for Ag in AgBr."}, "notes": ["The barrier is the least energy, above the lowest form of one isolated interstitial, at which the hops that were found join into an endless path. The energy to make the interstitial, its binding to other defects, and zero-point motion are left out.", "The supercell has 64 atoms and repeats every 11.4 Å, with the crystal's lattice held. The interstitial is made by adding Ag⁺, against a uniform background charge, so no polaron goes with it.", "The potential's own figures, the hops' lengths, the neighbours at the saddle and the size corrections come from structures that the learned potential PET-MAD relaxed and DFT didn't. The potential was trained on r²SCAN, and has no notion of charge.", "Each energy has its own size correction, for the strain between the defect and its periodic copies, which the potential finds in a cell of 320 atoms.", "The search follows a limited number of forms and hops, and can miss a lower path.", "Fixed settings of the search for hops, unless a run says otherwise: BFGS relaxes the defect's forms to 0.015 eV/Å or for 150 steps, whichever comes first. Each hop is first relaxed halfway along, in up to 5 of the roomiest ways past the atoms in between. Only hops that may bear on a barrier, and a few more, get a band, by one of those ways. Another way gets one only if its middle lies below that band's top, so a lower way can be missed. A band starts with 5 to 9 images between its ends, and has springs of 1 eV/Å² and the improved tangent. FIRE moves it to 0.3 eV/Å or for 25 steps, and then, with its top image climbing and looser limits for the others, to 0.04 eV/Å or for 80 steps. A band that passes a resting place is split there. A top image that hasn't settled is then moved on its own, by BFGS. A hop is given up if its ends relax to other places, if over 0.12 eV/Å is left on its top image, or if an atom jumps over 2.2 Å between images. In a larger cell BFGS relaxes each form and saddle to 0.01 eV/Å or for 110 steps, with a saddle kept from moving along its unstable mode, or along its band if none is found. It counts as lost there if its fastest atom's distance to one of its 4 nearest neighbours changes by over 0.3 Å. Any band still running 120 minutes into the search is stopped, and so is any relaxation at 180 minutes.", "Fixed settings of the denser bands in PET-MAD: up to 12 hops that still have no saddle, and may decide the easiest path or the barrier that was asked for, get such bands from two starts, and keep the lower. Those have 7 to 35 images between their ends, whatever number the run has set, and springs of 5 eV/Å². FIRE moves them whole for up to 250 steps, and only then do their top images climb, by BFGS. They are given up 220 minutes into the search, and in this potential the search's other two limits on time are 180 minutes longer than usual.", "Fixed settings of DFT's correction of a hop: it takes up to 10 quasi-Newton steps, which start from the potential's force constants and move no atom over 0.2 Å. They end once the next is predicted to change the energy by under 0.02 eV, or 0.06 after the last that is allowed, and that change is added. A saddle whose first forces reach 0.15 eV/Å (rms) is also tested by a step off it, if any step is left.", "The remaining notes are on the crystal's structure and ground state.", "r²SCAN puts Cu's and Ag's filled d levels too high, so such a compound's gap is typically 0.6 to 1.1 eV too narrow, and can close."], "structure": {"cell": {"a": 5.718, "c": 10.754}, "sites": [["Ag", "2a", 0, 0, 0], ["Mg", "4d", 0, 0.5, 0.25], ["Al", "2b", 0, 0, 0.5], ["S", "8i", 0.2264, 0.2264, 0.3772]], "relaxed_in": "r²SCAN", "starting_structure": "a calculated one, made by putting other elements into a structure from the Materials Project or the Crystallography Open Database and relaxing it with the learned potential PET-OMat"}, "values": {"barrier_eV": 0.21, "path_crosses_the_crystal": "along a, or along a like direction in a separate row", "hops_calculated_in_DFT": [{"between": "form B and form C", "atoms_move_by_Å": [1.51, 1.34], "saddle_above_the_lowest_form_eV": 0.21}], "energy_above_the_lowest_form_eV": {"form B": 0.0, "form A": 0.03, "form C": 0.2}, "neighbours_of_the_ion_that_moves_farthest": {"at_the_limiting_saddle": "4 S at 2.42 to 2.72 Å and 2 Mg at 2.92 Å", "nearest_other_atom_there": "Ag at 2.75 Å", "nearest_S_there_had_they_not_moved": "2.19 to 2.73 Å"}, "size_correction_in_the_barrier_eV": 0.04, "by_the_learned_potential_alone": {"barrier_eV": 0.16, "energies_along_the_limiting_hop_without_size_correction_eV": [0.01, 0.04, 0.09, 0.13, 0.14, 0.13, 0.13], "limiting_hop_bows_by_Å": 0.0}}, "ground_state": {"method": "r²SCAN", "program": "dft", "energy_above_hull_meV_per_atom": 9, "magnetic_order": "none"}, "notes_on_the_results": {"notes": ["As the potential relaxes it, without DFT, the interstitial can rest in several forms. Form A is at (0.00, 0.00, 0.19), with 4 S at 2.46 to 2.72 Å, 4 Mg at 3.04 Å, 1 Al at 3.35 Å and 1 Ag at 2.71 Å. Form B, which is 0.02 eV lower, is a pair of Ag atoms 2.72 Å apart, in place of one on a site of Ag. Form C, which is 0.14 eV higher, is at (0.00, 0.50, 0.00), with 4 S at 2.52 Å, 2 Mg at 2.89 Å, 2 Al at 2.98 Å and 2 Ag at 2.90 Å.", "For the lowest interstitial, the limiting saddle and the other forms, DFT's energy is that of a structure which the potential relaxed and DFT didn't, since DFT's forces on it were already small.", "On the potential's interstitial and saddle, r²SCAN found forces of 0.03 eV/Å (rms), for which the change from relaxing, under 0.02 eV, was only estimated.", "Of 25 candidate hops, the potential has a finished band for 20. The search dropped 5 of the 25 beforehand, for lying over about 5 eV halfway or for sliding to another resting place. With no correction for the cell's size, it has the limiting hop's top at 0.14 eV. The lowest hops that this calculation left to the potential are one from form A to form A, in which 2 atoms move together, by 2.06 and 2.06 Å, with its top at 0.05 eV; one from form A to form C, in which 2 atoms move together, by 2.83 and 2.06 Å, at 0.20 eV; one from form B to form A, in which 2 atoms move, but not in step, by 2.47 and 1.34 Å, at 0.20 eV.", "By the potential alone, on structures that it relaxed and with its size corrections, joining hops into one network in the ab plane takes 0.07 eV more than its own easiest path.", "Joining hops into one network in all three directions takes 0.78 eV, by a calculation that rests partly on structures which only the potential relaxed.", "In the supercell the potential has 0.14 eV for the saddle that limits its own easiest path, and on the same structures, with no atom moved, a second potential, PET-OMat, has 0.14 eV."]}, "run_times": {"this_property": ["The learned potential PET-MAD, relaxations and nudged elastic bands for an interstitial's hops, then single points of the smaller cell in PET-OMat (65 atoms, at least 20 paths, minima and saddles relaxed again with 321 atoms): 36 min on 16 vCPUs (Intel Xeon).", "The learned potential PET-MAD, finite-difference Hessian to precondition DFT's steps, 4 runs (65 atoms): 80 to 87 s each on 4 vCPUs (AMD EPYC), summing to 5.5 min.", "r²SCAN single point, 4 runs (65 atoms, 1 k-point, charged cell): 17 to 19 s each on 4 vCPUs (AMD EPYC), summing to 73 s.", "Together these used 10 vCPU-hours."]}}